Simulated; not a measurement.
{"title": "Selective deposition: CCTBA [dicobalt hexacarbonyl tert-butylacetylene] on a layer of the inhibitor aniline on bare Cu(111)", "layer": {"each_molecule_binds_by": "aniline → C₆H₆N* + ½ H₂", "molecules_in_the_full_cell": 8, "molecules_per_nm2": 5.4, "note": "The layer is taken as given here, whether or not it would form and last at a process's temperature."}, "notation": "A star marks what is bound to the surface, and an inhibitor's group is written as its formula in square brackets.", "series": [{"series": "Selective deposition: CCTBA [dicobalt hexacarbonyl tert-butylacetylene] on a layer of aniline on each surface", "what_changes": "the surface"}, {"series": "Selective deposition: each precursor on a layer of aniline on bare Cu(111)", "what_changes": "the precursor"}, {"series": "Selective deposition: CCTBA [dicobalt hexacarbonyl tert-butylacetylene] on a layer of each inhibitor on bare Cu(111)", "what_changes": "the inhibitor"}], "method": {"slab": "The slab was cut from the bulk crystal, with 4 atomic layers. The lowest 2 are held at the bulk's places. Its pattern was then repeated in a wider cell. Learned potentials proposed the layer's packing. For this record DFT relaxed all but the 54 held atoms of the slab's 212 (Cu₁₀₈C₄₈H₄₈N₈), in a periodic cell of 13.08 by 13.08 Å at 120° (1.48 nm²) that is 32.5 Å high. Those atoms and that height are the full layer's.", "dft": "Plane-wave PAW DFT, with a cutoff of 540 eV (around which the plane waves fade out), a 2×2 mesh of k-points shifted from Γ by 0.5 and 0.5 of a step, Gaussian smearing of 0.2 eV and a dipole correction. Each gas is one molecule in a box, at the same cutoff. Structures were converged on r²SCAN+rVV10's own forces, to 0.05 eV/Å, or at worst 0.1, unless a doubt says otherwise, by our optimiser, in which a learned potential only chooses the next point. Each energy is then a single point with a search for lower electronic states, magnetic ones included. The values in optB88-vdW and rev-vdW-DF2 are such single points on r²SCAN+rVV10's structures, and not those methods' own minima or saddles.", "search": "The structures were proposed by the potential PET-MAD (PET-MAD-S 1.6, learned from r²SCAN without spin), with D3(BJ) added. For binding, the whole precursor was dropped on the layer from up to 24 starts, and the lowest were briefly annealed with the layer. A reaction's own start counts as bound too, unless the potential's way in to it has a hump that would hinder it. A lower start behind such a hump is noted, or listed as a reaction if it binds by over 1.8 eV. Each search's energies count from the lowest, in DFT, of a few forms of the layer alone, among them any lower one that it had itself made. These reactions were searched, unless a note says otherwise: the sort that is fastest on the clean face and up to two others, at the roomiest places that the layer leaves, and the likeliest of a few sorts of attack on the inhibitor. For each, the precursor was lowered into the layer from up to 24 starts, held with its bonds half made, and annealed. The lowest structures were climbed to saddles, or scanned along those bonds. Where the top was low, the precursor was also drawn back out by stages, to look for a higher point on its way in. DFT then converged the best path's top and its products, but didn't follow the path between them. A saddle has a negative curvature in DFT along the reacting bonds, and may have soft unstable motions besides. Where none was reached, the top is a structure that springs held, without the springs' energy, which can lie above or below the true saddle. Where the way in has a top too, the values are for the one whose free energy at 500 K is estimated to be higher, and each rate takes whichever is higher by its own method and temperature. One search or more was repeated with springs that keep the face's reacting atoms or the attacked inhibitor in place, as its first path had strayed. That can also bar a real path, such as one that pulls an atom out of the face. Where DFT's top came out low enough for the way in to matter, that way was searched again, and its hump is given if DFT has it over 0.1 eV above the top. A second learned potential also annealed some of the best structures, and its structure is used where DFT found that clearly lower. A lower pose or path, or another reaction altogether, may exist.", "warnings": "The optimiser's points go through the program's interface for dynamics, which can warn of a trajectory's energy whenever the search jumps to an unrelated structure. A real change of electronic state at a given structure shows against its single point, and is then listed as a doubt.", "states": "All of these are r²SCAN+rVV10's, unless a key names another method. An atom's number is its place in the cell, and a bonded neighbour is any atom within about 1.3 times the sum of the covalent radii, which at a saddle can be a mere contact. Energies count from the surface before the step, with any arriving gas far away. Atoms' moments are Hirshfeld's. The dipole is the whole cell's, and is positive where its positive end is on top. The room above a site is the mean distance to the inhibitors' nearest heavy atom from points 1.5, 3 and 4.5 Å above it, each counted up to 6 Å. Positions are those of the precursor and the atoms that hold it, with the vacuum along +z.", "rates": "Rates are by transition-state theory, from each named method's energies on r²SCAN+rVV10's structures, with a value for each temperature. The spread is the range of the methods' logarithms. rev-vdW-DF2 and optB88-vdW are close kin, so their agreement shows little. Gases are ideal, with their translation, rigid rotation, symmetry number and spin. Estimated vibrations come from a rule of ours, which turns a gas's rigid motions into soft vibrations and is fitted to calculated ones, so their prefactors are only typical ones. On 919 calculated states, most of them outside that fit, it misses the free energy's thermal part by 12% on average (about 13-fold in a rate at 280 °C), and by far more with bulky ligands, so it's shifted to match a like calculated state where there is one. For a bulky precursor that is bonded or reacting on an insulator's layer, that shift instead comes from fits of ours to how tightly its structure is held, made on about 4,000 calculated states. With each face left out in turn, they miss those states' thermal part by 5% on average (about threefold in a rate at 250 °C). They're less sure in the most crowded states, and at a top that is no saddle. On a conductor's layer the same fits are used, and are less sure, since they were made on insulators. They're corrected there by half of their mean miss on the clean face, for that precursor or else for others. Every site is taken to cover 0.2 nm², to match the calculated one, to ignore its neighbours and to trap each molecule that strikes it while it's empty. Desorption follows from that by detailed balance. “At once” marks a constant over kT/h, about 10¹³ s⁻¹, where this theory fails and no spread is given. A reaction's rate is how fast an unreacted site is converted for good, if that were its only reaction. A product can fall back until its by-product leaves, or until a further step uses it up, which is assumed to take a second. Only the time that a site spends unreacted is counted, so a rate can exceed that step's. The rate includes the wait for a molecule, so it can't exceed the collisions, and methods that all reach that limit may still differ on the barrier. Tunnelling, other conformers and a weakly bound molecule's free gliding are left out, so the spread isn't the whole error. These are single steps on an ideal face, and not rates of growth."}, "known_errors": ["This method's transition states missed our check against measurements: r²SCAN+rVV10 put 18 of 19, mostly of small molecules on silicon and metals, lower against the gas than experiments do, and was off by 0.38 eV on average (76% of their mean size, or 3.7 decades in a rate at 250 °C), and rev-vdW-DF2 by 0.30 eV (59%). A second check judged r²SCAN+rVV10's mean errors by pass marks that we fixed beforehand. Its measurements are mostly of small molecules, and its desorptions mostly of weakly bound ones, near 200 K. The 55 free-energy barriers to desorption from metals were 22% off, mostly too high, which passes, but is no better than guessing one value for all (rev-vdW-DF2 was 30% off, mostly too low, and misses). Without Au and Ag r²SCAN+rVV10's error is 32%, which would miss. The 31 on bare oxides and graphite were 18% off, which passes (rev-vdW-DF2 was 29% off, and misses). The 20 prefactors of desorption were 1.5 decades off, mostly too high, which only just passes, but is no better than guessing one value for all. The 16 free-energy barriers to a first reaction on metals were 26% off, mostly too low, which misses (rev-vdW-DF2 was 26% off, mostly too low, and misses). The 14 free-energy barriers to a layer's decomposition on metals were 51% off, mostly too high, which misses, and is no better than guessing one value for all (rev-vdW-DF2 was 50% off, and misses). The worst was four times too high, in a perfect layer that left its fragments no free site, and 3 more layers gave no value. The 10 chances that a precursor reacts at a collision were 4.2 decades off, too high in 8, which misses, and is no better than guessing one value for all (rev-vdW-DF2 was 4.0 decades off, too high in 8, and misses). About half of those references are our estimates from the dose that saturates a face, whereas the calculation is for its best site. The 12 chances that H₂ or CH₄ reacts at a collision with a metal were 1.6 decades off, too high in 12, which passes (rev-vdW-DF2 was 1.0 decades off, too high in 10, and passes). The 43 full layers' densities were 27% off, which misses. On metals the outcome was right for 42 of 43 molecules that react on heating, and 18 of 27 that leave whole, which misses. Another 5 of its slowest cases hadn't ended. No rate was checked for a precursor of Mo, Ru or Hf, on a native oxide, or for any precursor on a layer.", "The layer is one packing in a small periodic cell, on an ideal slab, and a missing molecule repeats in every cell. A real layer has a range of gaps, and boundaries and dirt, and can spread aside to make room. A co-reactant can also change it, as by hydrolysing a silane's remaining ligands. So these numbers don't say whether a real film grows. No barrier in a layer has been checked against a measurement.", "Forty cases on layers were searched again, from another seed and with twice the effort. In r²SCAN+rVV10, 76 bound states moved by 0.06 eV on average (5% of the binding), and three were lower by 0.2 to 0.9 eV. 126 reactions' tops moved by 0.15 eV (13% of their mean distance from the gas's level): 12 were lower by 0.2 to 1.3 eV, and 14 higher by 0.2 to 1.0. So the fastest rate at 250 °C moved over a hundredfold on 17 of 75 faces. Both searches share their potentials and their rules for sites, and can miss the same path.", "Outside the rates, energies are electronic ones, extrapolated to no smearing, with no zero-point, thermal or entropy terms and no spin–orbit coupling. They hold for this slab and coverage, and the slab's size wasn't varied for this case.", "These are calculated steps on ideal slabs, and no forecast of whether or where a film grows, even where the methods agree. A rule that we built on such steps called 22 of 50 published cases of selective deposition rightly (44%), where always saying “no selectivity” gets 25."], "on_the_full_layer": {"the_layer_alone": {"room_above_the_roomiest_site_Å": 1.9, "work_function_eV": 3.88, "dipole_e_Å": 0.87}, "binding": {"value": {"quantity": "adsorption energy of the whole precursor, which is negative where it binds", "eV": {"r²SCAN+rVV10": -0.67, "optB88-vdW": -0.89, "rev-vdW-DF2": -0.59}, "agreement": "The slab's 3 methods with dispersion agree on the sign, and span 0.30 eV, or 45% of r²SCAN+rVV10's value."}, "held_by": "no bond or hydrogen bond, going by distances", "shortest_distances_Å": {"its H to an inhibitor's H": 2.13}, "height_of_its_Co_above_the_undisturbed_layer's_highest_heavy_atom_Å": 3.9, "bader_charge_of_the_bound_molecule_e": -0.02}, "reactions": [{"sort": "scission of its Co–C₆H₁₀ bond", "equation": "CCTBA → Co₂(CO)₆* + C₆H₁₀*", "outcome": "Its products didn't keep their bonds as DFT relaxed them."}, {"sort": "scission of its Co–CO bond", "equation": "CCTBA → Co₂(CO)₅(C₆H₁₀)* + CO*"}], "not_searched": ["No attack on the inhibitor was searched, since none of the usual sorts suits it and this precursor.", "The clean face's reaction CCTBA → C₁₂H₉Co₂O₆* + H*, by C–H scission wasn't searched here."], "rates": {"celsius": [150, 250, 350], "gas_pressure_Pa": 10, "log10_collisions_with_a_site_per_second": [4.1, 4.1, 4.0], "the_whole_molecule": {"vibrations": "estimated", "entropy_of_adsorption_J_per_mol_K_at_250_C_and_1_bar": -212, "desorption": {"log10_rate_constant_per_second": {"r²SCAN+rVV10": [12.2, "at once", "at once"], "rev-vdW-DF2": ["at once", "at once", "at once"], "optB88-vdW": [9.6, 11.4, 12.6]}}, "log10_share_of_sites_taken_if_it_did_not_react": {"r²SCAN+rVV10": [-8.1, -9.5, -10.3], "rev-vdW-DF2": [-9.0, -10.2, -11.0], "optB88-vdW": [-5.5, -7.4, -8.6], "spread": [3.5, 2.8, 2.4]}}, "reactions": [{"equation": "CCTBA → Co₂(CO)₅(C₆H₁₀)* + CO*"}]}}, "on_the_layer_with_one_molecule_missing": {"the_layer_alone": {"room_above_the_roomiest_site_Å": 2.7, "work_function_eV": 3.91, "dipole_e_Å": 0.85}, "binding": {"value": {"quantity": "adsorption energy of the whole precursor, which is negative where it binds", "eV": {"r²SCAN+rVV10": -0.79, "optB88-vdW": -1.06, "rev-vdW-DF2": -0.74}, "agreement": "The slab's 3 methods with dispersion agree on the sign, and span 0.32 eV, or 41% of r²SCAN+rVV10's value."}, "held_by": "no bond or hydrogen bond, going by distances", "shortest_distances_Å": {"its C to an inhibitor's H": 2.68}, "height_of_its_Co_above_the_undisturbed_layer's_highest_heavy_atom_Å": 3.8, "bader_charge_of_the_bound_molecule_e": -0.03}, "reactions": [{"sort": "scission of its Co–C₆H₁₀ bond", "equation": "CCTBA → Co₂(CO)₆* + C₆H₁₀*", "outcome": "Its products didn't keep their bonds as DFT relaxed them."}, {"sort": "scission of its Co–CO bond", "equation": "CCTBA → Co₂(CO)₅(C₆H₁₀)* + CO*"}], "not_searched": ["No attack on the inhibitor was searched, since none of the usual sorts suits it and this precursor.", "The clean face's reaction CCTBA → C₁₂H₉Co₂O₆* + H*, by C–H scission wasn't searched here."], "rates": {"celsius": [150, 250, 350], "gas_pressure_Pa": 10, "log10_collisions_with_a_site_per_second": [4.1, 4.1, 4.0], "the_whole_molecule": {"vibrations": "estimated", "entropy_of_adsorption_J_per_mol_K_at_250_C_and_1_bar": -212, "desorption": {"log10_prefactor_per_second_at_250_C": 18.9, "arrhenius_activation_energy_eV_at_250_C": {"r²SCAN+rVV10": 0.68, "rev-vdW-DF2": 0.62, "optB88-vdW": 0.95}, "log10_rate_constant_per_second": {"r²SCAN+rVV10": [10.8, 12.3, "at once"], "rev-vdW-DF2": [11.5, 12.9, "at once"], "optB88-vdW": [7.6, 9.8, 11.2], "spread": [3.9, 3.1, null]}}, "log10_share_of_sites_taken_if_it_did_not_react": {"r²SCAN+rVV10": [-6.6, -8.3, -9.3], "rev-vdW-DF2": [-7.4, -8.8, -9.8], "optB88-vdW": [-3.5, -5.7, -7.2], "spread": [3.9, 3.1, 2.6]}}, "reactions": [{"equation": "CCTBA → Co₂(CO)₅(C₆H₁₀)* + CO*"}]}}, "run_times": ["annealing of the layer with the learned potential PET-MAD and D3(BJ), 2 runs (199 to 212 atoms): 478 to 1,169 s each on 16 vCPUs (AMD EPYC, Intel Xeon).", "search for the precursor's poses on the layer with the learned potential PET-MAD and D3(BJ), 2 runs (229 to 242 atoms): 996 to 1,048 s each on 16 vCPUs (Intel Xeon).", "search for the precursor's reaction in the layer with the learned potential PET-MAD and D3(BJ), 5 runs (229 to 242 atoms): 1,715 to 3,792 s each on 16 vCPUs (Intel Xeon).", "r²SCAN+rVV10 relaxation of a molecule in the DFT code, with the learned potential PET-MAD choosing the steps (30 atoms): 45 s on 16 vCPUs (AMD EPYC).", "r²SCAN+rVV10 single point of a molecule in the DFT code, with a search for lower electronic states (30 atoms): 85 s on 16 vCPUs (AMD EPYC).", "r²SCAN+rVV10 relaxation, with the learned potential PET-MAD choosing the steps, 16 runs (199 to 242 atoms): 140 to 2,819 s each on 16 vCPUs (AMD EPYC, Intel Xeon).", "anneals by molecular dynamics, and relaxations with a learned potential, and not DFT, 6 runs (229 to 242 atoms): 76 to 211 s each on one shared H100.", "a run of the DFT code that needed more memory, 13 runs (229 to 242 atoms): 404 to 1,825 s each on 16 vCPUs (AMD EPYC, Intel Xeon).", "r²SCAN+rVV10 single point, with a search for lower electronic states, 9 runs (229 to 242 atoms): 1,095 to 2,223 s each on 32 vCPUs (AMD EPYC).", "r²SCAN+rVV10 single point, with a search for lower electronic states, 2 runs (199 to 212 atoms): 1,498 to 1,629 s each on 16 vCPUs (AMD EPYC).", "r²SCAN+rVV10 search for a saddle in the DFT code, with the learned potential PET-MAD choosing the steps, 4 runs (229 to 242 atoms): 2,512 to 6,236 s each on 16 vCPUs (AMD EPYC, Intel Xeon).", "r²SCAN+rVV10 search for a saddle in the DFT code, with the learned potential PET-MAD choosing the steps (242 atoms): 6,858 s on 32 vCPUs (AMD EPYC).", "r²SCAN+rVV10 relaxation, with the learned potential PET-MAD choosing the steps (242 atoms): 938 s on 32 vCPUs (AMD EPYC).", "rev-vdW-DF2 single point, with a search for lower electronic states, 2 runs (199 to 212 atoms): 1,613 to 1,722 s each on 16 vCPUs (Intel Xeon).", "optB88-vdW single point, with a search for lower electronic states, 2 runs (199 to 212 atoms): 1,837 to 3,086 s each on 16 vCPUs (Intel Xeon).", "rev-vdW-DF2 single point of a molecule in the DFT code, with a search for lower electronic states (30 atoms): 55 s on 16 vCPUs (Intel Xeon).", "optB88-vdW single point of a molecule in the DFT code, with a search for lower electronic states (30 atoms): 40 s on 16 vCPUs (Intel Xeon).", "rev-vdW-DF2 single point, with a search for lower electronic states, 7 runs (229 to 242 atoms): 530 to 1,231 s each on 32 vCPUs (AMD EPYC, Intel Xeon).", "optB88-vdW single point, with a search for lower electronic states, 7 runs (229 to 242 atoms): 561 to 1,577 s each on 32 vCPUs (AMD EPYC, Intel Xeon).", "r²SCAN+rVV10 held relaxation, with the learned potential PET-MAD choosing the steps (229 atoms): 789 s on 16 vCPUs (AMD EPYC).", "search for the precursor's way in between the inhibitors with the learned potential PET-MAD and D3(BJ) (242 atoms): 723 s on 16 vCPUs (AMD EPYC)."]}